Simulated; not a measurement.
{"formula": "Na2HfCl6", "space_group": "R-3", "property": "relaxed structure and formation energy", "method": {"name": "r²SCAN+rVV10", "program": "dft", "known_error": "On layered crystals in our tests, it missed measured formation enthalpies by 0.08 eV per atom and volumes by 1.9% on average. Its competing phases and elements may have used any of our builds. Put on one zero, their energies agreed within 0.13 meV per atom in nine of ten, but about one magnetic run in fifty ended in another state."}, "notes": ["A learned potential took the relaxation's first steps, and DFT finished it. No distortion of lower symmetry was looked for, except any that an order of spins or orbitals brings, so the crystal may be unstable against one.", "The values with spin–orbit coupling rest on a further run, with no atom moved. All the others leave it out.", "The hull is built from a list of measured and predicted phases of these elements, in the same method. Most of those were relaxed by a learned potential and then loosely by DFT, which in a few left the potential's cell as it was.", "In our tests the cohesive energies of 22 transition metals missed by 0.4 eV per atom on average, and a compound carries its elements' errors in proportion.", "The formation energy is relative to bcc Na, hcp Hf and Cl₂ molecules.", "The gap of a halide in r²SCAN+rVV10 is typically 25 to 35% too narrow, by our tests."], "values": {"formation_energy_eV_per_atom": -2.189, "energy_above_hull_meV_per_atom": 8, "cohesive_energy_eV_per_atom": 4.06, "band_gap_eV": 4.59, "gap_is_direct": false, "least_direct_gap_eV": 4.64, "density_g_per_cm3": 3.19, "volume_Å3_per_atom": 25.32, "magnetic_order": "none", "formation_energy_with_spin_orbit_eV_per_atom": -2.187, "band_gap_with_spin_orbit_eV": 4.52, "least_direct_gap_with_spin_orbit_eV": 4.56, "dimensions_of_bonding": 2, "is_polar": false, "nearest_neighbours_Å": {"Hf–Cl": 2.46, "Na–Cl": 2.77}, "neighbours": {"Na": "6 Cl (3 at 2.77 and 3 at 2.79 Å) [NaCl₆ octahedron, angles 77 to 101°]", "Hf": "6 Cl at 2.46 Å [HfCl₆ octahedron]", "Cl": "1 Hf at 2.46 Å and 2 Na at 2.77 and 2.79 Å"}, "shortest_distances_of_other_pairs_Å": {"Na–Hf": 3.91, "Na–Na": 3.92}, "lowest_mixture_of_other_formulas": [{"formula": "HfCl4", "space_group": "P2/c", "share_of_atoms": 0.556, "formation_energy_eV_per_atom": -2.168, "structure_is_from": "the Materials Project"}, {"formula": "NaCl", "space_group": "Fm-3m", "share_of_atoms": 0.444, "formation_energy_eV_per_atom": -2.147, "structure_is_from": "the Materials Project"}], "energy_above_that_mixture_meV_per_atom": -30}, "measured": ["Measured on Na2HfCl6 (phase not stated): formation enthalpy -1857 kJ/mol (298 K)."], "structure": {"cell": {"a": 6.774, "c": 17.203}, "sites": [["Na", "6c", 0, 0, 0.3241], ["Hf", "3a", 0, 0, 0], ["Cl", "18f", -0.0168, 0.2889, 0.9182]], "relaxed_in": "r²SCAN+rVV10", "before_relaxation": {"source": "a calculated one, made by putting other elements into a structure from the Materials Project or the Crystallography Open Database and relaxing it with the learned potential PET-OMat", "space_group": "R-3", "cell": {"a": 6.942, "c": 19.224}, "sites": [["Na", "6c", 0, 0, 0.3337], ["Hf", "3a", 0, 0, 0], ["Cl", "18f", 0.0003, 0.2917, 0.9266]]}}, "notes_on_the_results": {"notes": ["Through its 6 Cl, Na shares edges with 3 Na and 3 Hf. Through its 6 Cl, Hf shares edges with 6 Na.", "The strongest bonds, judged by their lengths, form layers, and the shortest contact between those is Cl–Cl at 3.68 Å.", "The crystal lies 8 meV per atom above another structure of this formula, one from OQMD in space group P2_1/c. That structure has a formation energy of −2.196 eV per atom and 24.2 Å³ per atom, and is listed with 18 atoms in its primitive cell. On its own mesh of k-points, that structure's gap is 4.6 eV in r²SCAN+rVV10.", "No moments survive from a start with parallel spins.", "The band gap is indirect, from Γ to the zone-boundary point k = (0.5, 0, 0.5). The least direct gap lies at Γ. Here k is in the reciprocal axes of the conventional cell."]}, "run_times": {"relaxation_and_ground_state": ["The learned potential PET-MAD, first guess at the structure, which DFT may not use (9 atoms): 15 s on 4 vCPUs (AMD EPYC).", "r²SCAN+rVV10 single point, 2 runs (9 atoms): 6 s (3×3×3 k-mesh) and 35 s (50 k-points, spin-polarised) on 4 vCPUs (AMD EPYC).", "r²SCAN+rVV10 relaxation, 2 runs (9 atoms): 8 s (50 k-points, 7 steps) and 14 s (6×6×6 k-mesh, 2 steps) on 4 vCPUs.", "r²SCAN+rVV10 single point with band energies, 2 runs (9 atoms, 50 k-points): 8 s (bands at 10 k-points) and 9 s (bands at 40 k-points) on 4 vCPUs (AMD EPYC).", "r²SCAN+rVV10+SOC single point with band energies (9 atoms, 3×3×3 k-mesh, bands at 10 k-points): 8 s on 16 vCPUs (AMD EPYC).", "Together these used 8.5 vCPU-minutes."]}}